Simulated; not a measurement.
{"material": "PtAl₂ on H-terminated diamond(111)", "family": "contacts to diamond", "design": {"semiconductor": "diamond", "face": "(111)", "contact": "PtAl2", "termination": "H"}, "name": "PtAl₂ on H-terminated diamond(111)", "semiconductor": "diamond", "semiconductor_face": "(111)", "contact": "PtAl2", "contact_structure": "relaxed from COD 9009032", "contact_space_group": "Fm-3m", "spin": "none, so any magnetic order is left out", "terminating_element": "H", "segregated_element": null, "method": "Periodic cells of alternating semiconductor and contact, each with two interfaces and its own orientation of the contact, which takes the strain. The learned potential PET-MAD chose each cell's endings and arrangement. Our DFT code then relaxed all but the semiconductor's middle in r²SCAN (PAW, 480 eV). A barrier joins r²SCAN's Fermi level to the bulk's HSE06 band edges through the electrostatic potential in that middle, with spin–orbit coupling in the valence edge. It and the interface energy are means of the cell's two interfaces. The interface energy is against the bulk semiconductor and the strained contact, whose strain energy is the learned potential's, at the chemical potentials given, which are in the middle of any range that is left free, and against the pure element for any added atoms. That with no reservoir has each cell at the potentials that favour it least, of those that the two crystals allow. A relaxation has settled once its forces are under 0.12 eV/Å and the next step promises under 0.03 eV, or once they are under 0.35 eV/Å and two steps have gained under 0.03 eV.", "check_against_measurements": {"summary": "This method failed its comparison with measurements on such contacts. Against published hole barriers of 38 contacts on bare or terminated diamond, it was 0.62 eV off (root mean square), and 0.31 eV too high on average. The difference between two contacts or terminations was 0.66 eV off, which ties with the 0.67 eV of predicting none. Compounds and interface energies are unchecked. That comparison came before terminated faces were made to keep their order, and a rerun of most of those cases was no better. The calculated gap is 5.30 eV, against a measured 5.47 (as quoted by Baumann and Nemanich, Journal of Applied Physics 83, 2072, 1998). So these values are this method's, and aren't known to be a real contact's.", "properties": {}}, "notes": ["every interface is clean and at 0 K; the search lets the outer 3 to 4 Å of each crystal mix, which for a reactive metal can take up most or all of the contact, as that may be only 11 Å thick", "the search is short and can miss the lowest arrangement, and the barriers have no image lowering or band bending", "the k-mesh is shifted to leave out the zone's centre, so states at a band's very edge aren't sampled; a negative barrier means that the Fermi level lies in the band, and its size is rough", "VASP supplied the band edges' small steps from the k-mesh to the true extrema, and the spin–orbit shift", "each face has one terminating atom for each of its outer atoms, and the search favoured arrangements that keep that layer on it under the contact"], "electron_barrier_eV": 4.7, "hole_barrier_eV": 0.59, "hse06_band_gap_eV": 5.3, "interface_energy_J_per_m2": 0.27, "interface_energy_with_no_reservoir_J_per_m2": 0.59, "values_are": "means over the cells", "cells_without_a_result": 0, "barrier_standard_error_eV": 0.1, "barrier_standard_error_is": "from the 0.14 eV by which such a contact's cells usually scatter", "chemical_potentials_against_the_elements_eV": {"C": 0.0, "Pt": -1.45, "Al": -0.73}, "cells": [{"contact_face": "(111)", "contact_strains_percent": [4.5, 4.5], "area_angstrom2": 32.9, "formula": "C120H12Al16Pt8", "electron_barrier_eV": 4.7, "hole_barrier_eV": 0.59, "interface_energy_J_per_m2": 0.05, "k_mesh": [6, 4, 1], "largest_force_eV_per_angstrom": 0.238, "relaxation_settled": true, "thickest_mixed_layer_angstrom": 0.0, "contact_atoms": 24, "contact_atoms_over_3.6_angstrom_from_the_semiconductors": 24, "structure_from_the_learned_potential": {"lattice_angstrom": [[0.0, 4.361, 0.0], [-7.553, 0.0, 0.0], [-0.015, -1.512, 37.048]], "species": ["Al", "Al", "Al", "Al", "Pt", "Pt", "Al", "Al", "H", "H", "H", "H", "H", "H", "C", "C", "C", "C", "C", "C", "C", "C", "C", "C", "C", "C", "C", "C", "C", "C", "C", "C", "C", "C", "C", "C", "C", "C", "C", "C", "C", "C", "C", "C", "C", "C", "C", "C", "C", "C", "C", "C", "C", "C", "C", "C", "C", "C", "C", "C", "C", "C", "C", "C", "C", "C", "C", "C", "C", "C", "C", "C", "C", "C", "C", "C", "C", "C", "C", "C", "C", "C", "C", "C", "C", "C", "C", "C", "C", "C", "C", "C", "C", "C", "C", "C", "C", "C", "C", "C", "C", "C", "C", "C", "C", "C", "C", "C", "C", "C", "C", "C", "C", "C", "C", "C", "C", "C", "C", "C", "C", "C", "C", "C", "C", "C", "C", "C", "C", "C", "C", "C", "C", "C", "H", "H", "H", "H", "H", "H", "Al", "Al", "Pt", "Pt", "Al", "Al", "Al", "Al", "Pt", "Pt", "Al", "Al", "Al", "Al", "Pt", "Pt"], "cartesian_positions_angstrom": [[-6.293, 2.23, -17.168], [-2.516, 0.049, -17.168], [-3.774, 2.217, -15.378], [0.002, 0.037, -15.378], [-6.292, 2.213, -14.67], [-2.515, 0.033, -14.67], [-1.257, 2.216, -14.278], [-5.034, 0.036, -14.278], [-2.52, 4.357, -11.603], [-1.252, 2.182, -11.598], [-6.29, 2.179, -11.608], [-3.768, 2.182, -11.608], [-7.546, -0.001, -11.602], [-5.042, -0.009, -11.601], [-2.519, 4.36, -10.5], [-3.776, 2.18, -10.505], [-0.0, 4.36, -10.5], [-6.295, 2.175, -10.505], [-1.259, 2.18, -10.492], [-5.034, -0.003, -10.495], [-2.52, 2.906, -10.015], [-3.777, 0.729, -10.014], [0.002, 2.906, -10.019], [-1.259, 0.725, -10.01], [-6.294, 0.723, -10.016], [-5.037, 2.902, -10.019], [-7.553, 2.905, -8.471], [-3.776, 0.726, -8.47], [-2.518, 2.903, -8.468], [-1.261, 0.726, -8.464], [-6.295, 0.724, -8.469], [-5.03, 2.904, -8.471], [-2.521, 1.45, -7.953], [-1.259, 3.631, -7.955], [-7.554, 1.451, -7.951], [-3.773, 3.636, -7.955], [-5.035, 1.45, -7.953], [-6.291, 3.63, -7.956], [-2.521, 1.453, -6.416], [-1.256, 3.631, -6.416], [-7.554, 1.454, -6.41], [-3.777, 3.633, -6.417], [-5.033, 1.452, -6.413], [-6.292, 3.632, -6.415], [-3.777, 2.18, -5.904], [-2.517, 4.359, -5.906], [-6.292, 2.178, -5.902], [-1.263, 2.177, -5.905], [-5.034, -0.001, -5.902], [0.002, 4.359, -5.903], [-2.519, -0.005, -4.364], [-3.775, 2.182, -4.365], [-1.257, 2.179, -4.365], [-5.04, -0.002, -4.361], [-6.294, 2.18, -4.362], [-0.002, -0.001, -4.363], [-3.778, 0.727, -3.853], [-5.034, 2.905, -3.85], [-1.261, 0.726, -3.85], [-2.515, 2.903, -3.849], [-6.298, 0.726, -3.849], [-7.553, 2.906, -3.85], [-3.777, 0.727, -2.313], [-5.036, 2.907, -2.313], [-1.259, 0.727, -2.313], [-2.518, 2.907, -2.313], [-6.294, 0.727, -2.313], [-7.553, 2.907, -2.313], [-2.518, 1.454, -1.799], [-3.777, 3.634, -1.799], [0.0, 1.454, -1.799], [-1.259, 3.634, -1.799], [-5.036, 1.454, -1.799], [-6.294, 3.634, -1.799], [-2.518, 1.454, -0.257], [-3.777, 3.634, -0.257], [0.0, 1.454, -0.257], [-1.259, 3.634, -0.257], [-5.036, 1.454, -0.257], [-6.294, 3.634, -0.257], [-1.259, 2.18, 0.257], [-2.518, 4.361, 0.257], [-6.294, 2.18, 0.257], [0.0, 4.361, 0.257], [-3.777, 2.18, 0.257], [-5.036, 4.361, 0.257], [-1.259, 2.18, 1.799], [-2.518, 4.361, 1.799], [-6.294, 2.18, 1.799], [0.0, 4.361, 1.799], [-3.777, 2.18, 1.799], [-5.036, 4.361, 1.799], [0.0, 2.907, 2.313], [-1.259, 0.727, 2.313], [-5.036, 2.907, 2.313], [-6.294, 0.727, 2.313], [-2.518, 2.907, 2.313], [-3.777, 0.727, 2.313], [-0.003, 2.905, 3.85], [-1.264, 0.723, 3.85], [-5.038, 2.903, 3.851], [-6.296, 0.728, 3.849], [-2.521, 2.904, 3.851], [-3.78, 0.724, 3.849], [-3.78, 3.632, 4.365], [-6.296, 3.634, 4.359], [-1.262, 3.631, 4.363], [-2.521, 1.45, 4.365], [-5.037, 1.451, 4.365], [-0.004, 1.45, 4.362], [-2.522, 1.451, 5.907], [-1.262, 3.631, 5.904], [-6.297, 3.63, 5.902], [-3.782, 3.633, 5.909], [-5.038, 1.453, 5.906], [-7.559, 1.45, 5.905], [-2.519, 4.357, 6.419], [-5.042, -0.0, 6.42], [-6.299, 2.177, 6.419], [-3.779, 2.178, 6.422], [-0.002, -0.004, 6.419], [-1.263, 2.179, 6.42], [-2.519, -0.001, 7.963], [-7.558, -0.0, 7.964], [-5.041, 4.356, 7.964], [-6.298, 2.181, 7.964], [-3.781, 2.179, 7.964], [-1.262, 2.178, 7.964], [-3.781, 0.725, 8.438], [-7.556, 2.907, 8.445], [-2.522, 2.905, 8.443], [-1.262, 0.726, 8.453], [-6.298, 0.726, 8.447], [-5.038, 2.904, 8.45], [-3.778, 0.727, 9.545], [-0.0, 2.907, 9.552], [-2.521, 2.905, 9.547], [-1.258, 0.729, 9.555], [-6.302, 0.727, 9.552], [-5.039, 2.916, 9.552], [-3.802, 0.738, 12.214], [-0.025, 2.919, 12.214], [-2.542, 2.917, 12.607], [-6.318, 0.736, 12.607], [-1.284, 0.736, 13.316], [-5.061, 2.917, 13.316], [-2.534, 2.906, 15.103], [-6.311, 0.726, 15.103], [-5.053, 2.903, 15.848], [-1.276, 0.723, 15.848], [-0.018, 2.905, 16.601], [-3.794, 0.724, 16.601], [-5.048, 2.899, 18.384], [-1.271, 0.719, 18.384], [-3.789, 0.716, 19.14], [-0.012, 2.896, 19.14]]}, "structure_relaxed_in_r2scan": {"lattice_angstrom": [[0.0, 4.361, 0.0], [-7.553, 0.0, 0.0], [-0.023, -1.502, 37.035]], "species": ["Al", "Al", "Al", "Al", "Pt", "Pt", "Al", "Al", "H", "H", "H", "H", "H", "H", "C", "C", "C", "C", "C", "C", "C", "C", "C", "C", "C", "C", "C", "C", "C", "C", "C", "C", "C", "C", "C", "C", "C", "C", "C", "C", "C", "C", "C", "C", "C", "C", "C", "C", "C", "C", "C", "C", "C", "C", "C", "C", "C", "C", "C", "C", "C", "C", "C", "C", "C", "C", "C", "C", "C", "C", "C", "C", "C", "C", "C", "C", "C", "C", "C", "C", "C", "C", "C", "C", "C", "C", "C", "C", "C", "C", "C", "C", "C", "C", "C", "C", "C", "C", "C", "C", "C", "C", "C", "C", "C", "C", "C", "C", "C", "C", "C", "C", "C", "C", "C", "C", "C", "C", "C", "C", "C", "C", "C", "C", "C", "C", "C", "C", "C", "C", "C", "C", "C", "C", "H", "H", "H", "H", "H", "H", "Al", "Al", "Pt", "Pt", "Al", "Al", "Al", "Al", "Pt", "Pt", "Al", "Al", "Al", "Al", "Pt", "Pt"], "cartesian_positions_angstrom": [[-6.273, 2.222, -17.199], [-2.496, 0.042, -17.199], [-3.786, 2.216, -15.351], [-0.009, 0.036, -15.351], [-6.303, 2.216, -14.714], [-2.527, 0.036, -14.714], [-1.262, 2.216, -14.309], [-5.039, 0.036, -14.309], [-2.522, 4.353, -11.622], [-1.26, 2.18, -11.618], [-6.291, 2.184, -11.617], [-3.77, 2.174, -11.623], [-7.556, -0.0, -11.615], [-5.031, 0.005, -11.617], [-2.518, 4.36, -10.518], [-3.778, 2.18, -10.52], [0.003, 4.36, -10.513], [-6.294, 2.18, -10.513], [-1.26, 2.18, -10.511], [-5.04, 0.002, -10.509], [-2.52, 2.906, -10.032], [-3.778, 0.728, -10.032], [0.0, 2.905, -10.031], [-1.258, 0.726, -10.03], [-6.297, 0.73, -10.028], [-5.036, 2.908, -10.029], [-7.554, 2.908, -8.481], [-3.776, 0.727, -8.48], [-2.517, 2.912, -8.481], [-1.257, 0.729, -8.48], [-6.295, 0.724, -8.482], [-5.037, 2.906, -8.48], [-2.517, 1.456, -7.969], [-1.258, 3.637, -7.966], [-7.55, 1.454, -7.968], [-3.778, 3.634, -7.967], [-5.038, 1.452, -7.967], [-6.295, 3.634, -7.966], [-2.517, 1.453, -6.425], [-1.257, 3.635, -6.426], [-7.551, 1.456, -6.427], [-3.778, 3.634, -6.425], [-5.036, 1.453, -6.424], [-6.295, 3.633, -6.424], [-3.778, 2.18, -5.911], [-2.517, 4.359, -5.91], [-6.294, 2.181, -5.912], [-1.257, 2.181, -5.913], [-5.037, 0.0, -5.91], [0.0, 4.364, -5.911], [-2.518, -0.002, -4.368], [-3.776, 2.179, -4.368], [-1.261, 2.18, -4.37], [-5.033, 0.0, -4.367], [-6.295, 2.185, -4.37], [0.0, 0.001, -4.368], [-3.773, 0.726, -3.852], [-5.034, 2.908, -3.852], [-1.26, 0.726, -3.854], [-2.518, 2.908, -3.851], [-6.293, 0.73, -3.856], [-7.555, 2.908, -3.852], [-3.777, 0.727, -2.313], [-5.036, 2.907, -2.313], [-1.259, 0.727, -2.313], [-2.518, 2.907, -2.313], [-6.294, 0.727, -2.313], [-7.553, 2.907, -2.313], [-2.518, 1.454, -1.799], [-3.777, 3.634, -1.799], [0.0, 1.454, -1.799], [-1.259, 3.634, -1.799], [-5.036, 1.454, -1.799], [-6.294, 3.634, -1.799], [-2.518, 1.454, -0.257], [-3.777, 3.634, -0.257], [0.0, 1.454, -0.257], [-1.259, 3.634, -0.257], [-5.036, 1.454, -0.257], [-6.294, 3.634, -0.257], [-1.259, 2.18, 0.257], [-2.518, 4.361, 0.257], [-6.294, 2.18, 0.257], [0.0, 4.361, 0.257], [-3.777, 2.18, 0.257], [-5.036, 4.361, 0.257], [-1.259, 2.18, 1.799], [-2.518, 4.361, 1.799], [-6.294, 2.18, 1.799], [0.0, 4.361, 1.799], [-3.777, 2.18, 1.799], [-5.036, 4.361, 1.799], [0.0, 2.907, 2.313], [-1.259, 0.727, 2.313], [-5.036, 2.907, 2.313], [-6.294, 0.727, 2.313], [-2.518, 2.907, 2.313], [-3.777, 0.727, 2.313], [0.001, 2.908, 3.852], [-1.255, 0.726, 3.852], [-5.036, 2.907, 3.853], [-6.295, 0.73, 3.853], [-2.517, 2.909, 3.853], [-3.777, 0.725, 3.853], [-3.777, 3.633, 4.366], [-6.294, 3.636, 4.363], [-1.257, 3.633, 4.367], [-2.516, 1.454, 4.36], [-5.035, 1.455, 4.366], [0.0, 1.456, 4.368], [-2.517, 1.454, 5.904], [-1.259, 3.635, 5.91], [-6.294, 3.639, 5.908], [-3.773, 3.634, 5.91], [-5.033, 1.451, 5.909], [-7.551, 1.455, 5.911], [-2.516, 4.364, 6.425], [-5.032, -0.001, 6.426], [-6.291, 2.184, 6.42], [-3.775, 2.18, 6.422], [-0.0, 0.002, 6.424], [-1.259, 2.181, 6.422], [-2.516, 0.002, 7.974], [-7.553, -0.0, 7.974], [-5.035, 4.359, 7.974], [-6.289, 2.182, 7.969], [-3.781, 2.183, 7.97], [-1.258, 2.181, 7.97], [-3.776, 0.73, 8.451], [-7.55, 2.906, 8.453], [-2.52, 2.907, 8.451], [-1.256, 0.728, 8.462], [-6.294, 0.728, 8.458], [-5.034, 2.909, 8.466], [-3.773, 0.725, 9.559], [0.008, 2.912, 9.562], [-2.518, 2.907, 9.556], [-1.252, 0.731, 9.564], [-6.294, 0.724, 9.562], [-5.033, 2.912, 9.568], [-3.794, 0.732, 12.247], [-0.017, 2.913, 12.247], [-2.529, 2.913, 12.651], [-6.306, 0.732, 12.652], [-1.27, 0.732, 13.288], [-5.047, 2.913, 13.288], [-2.557, 2.905, 15.136], [-6.333, 0.725, 15.136], [-5.075, 2.905, 15.839], [-1.298, 0.725, 15.839], [-0.014, 2.905, 16.604], [-3.791, 0.725, 16.604], [-5.061, 2.9, 18.367], [-1.284, 0.72, 18.367], [-3.777, 0.72, 19.132], [-0.0, 2.9, 19.133]]}}, {"contact_face": "(100)", "contact_strains_percent": [4.5, 0.5], "area_angstrom2": 54.9, "formula": "C220H20Al24Pt15", "electron_barrier_eV": 4.7, "hole_barrier_eV": 0.6, "interface_energy_J_per_m2": 0.49, "k_mesh": [6, 2, 1], "largest_force_eV_per_angstrom": 0.28, "relaxation_settled": true, "thickest_mixed_layer_angstrom": 0.0, "contact_atoms": 39, "contact_atoms_over_3.6_angstrom_from_the_semiconductors": 34, "structure_from_the_learned_potential": {"lattice_angstrom": [[0.0, 4.361, 0.0], [-12.589, 0.0, 0.0], [2.595, -1.071, 39.316]], "species": ["Pt", "Pt", "Pt", "Al", "Al", "Al", "Al", "Al", "Al", "Pt", "Pt", "Pt", "H", "H", "H", "H", "H", "H", "H", "H", "H", "H", "C", "C", "C", "C", "C", "C", "C", "C", "C", "C", "C", "C", "C", "C", "C", "C", "C", "C", "C", "C", "C", "C", "C", "C", "C", "C", "C", "C", "C", "C", "C", "C", "C", "C", "C", "C", "C", "C", "C", "C", "C", "C", "C", "C", "C", "C", "C", "C", "C", "C", "C", "C", "C", "C", "C", "C", "C", "C", "C", "C", "C", "C", "C", "C", "C", "C", "C", "C", "C", "C", "C", "C", "C", "C", "C", "C", "C", "C", "C", "C", "C", "C", "C", "C", "C", "C", "C", "C", "C", "C", "C", "C", "C", "C", "C", "C", "C", "C", "C", "C", "C", "C", "C", "C", "C", "C", "C", "C", "C", "C", "C", "C", "C", "C", "C", "C", "C", "C", "C", "C", "C", "C", "C", "C", "C", "C", "C", "C", "C", "C", "C", "C", "C", "C", "C", "C", "C", "C", "C", "C", "C", "C", "C", "C", "C", "C", "C", "C", "C", "C", "C", "C", "C", "C", "C", "C", "C", "C", "C", "C", "C", "C", "C", "C", "C", "C", "C", "C", "C", "C", "C", "C", "C", "C", "C", "C", "C", "C", "C", "C", "C", "C", "C", "C", "C", "C", "C", "C", "C", "C", "C", "C", "C", "C", "C", "C", "C", "C", "C", "C", "C", "C", "C", "C", "C", "C", "C", "C", "C", "C", "C", "C", "C", "C", "C", "C", "C", "C", "C", "C", "H", "H", "H", "H", "H", "H", "H", "H", "H", "H", "Pt", "Pt", "Pt", "Al", "Al", "Al", "Al", "Al", "Al", "Pt", "Pt", "Pt", "Al", "Al", "Al", "Al", "Al", "Al", "Pt", "Pt", "Pt", "Al", "Al", "Al", "Al", "Al", "Al"], "cartesian_positions_angstrom": [[-7.204, 2.301, -16.766], [-3.009, 2.301, -16.764], [-11.401, 2.3, -16.762], [-7.21, 0.121, -15.355], [-3.008, 0.121, -15.354], [-11.403, 0.121, -15.355], [-5.109, 2.3, -15.29], [-9.302, 2.301, -15.284], [-0.913, 2.301, -15.283], [-5.109, 0.119, -14.053], [-9.309, 0.121, -14.046], [-0.908, 0.122, -14.047], [-2.529, 4.36, -11.601], [-1.259, 2.179, -11.603], [-5.039, -0.003, -11.597], [-8.812, 2.182, -11.609], [-7.556, 0.001, -11.601], [-0.004, 0.002, -11.606], [-10.074, -0.007, -11.608], [-11.329, 2.185, -11.603], [-6.288, 2.186, -11.601], [-3.787, 2.184, -11.599], [-2.523, 4.359, -10.497], [-1.259, 2.18, -10.5], [-8.812, 2.182, -10.506], [-11.332, 2.182, -10.502], [-6.296, 2.182, -10.5], [-7.555, -0.003, -10.497], [-5.039, 0.003, -10.487], [-0.003, 0.002, -10.499], [-3.782, 2.182, -10.498], [-10.069, 4.36, -10.5], [-11.329, 0.726, -10.021], [-8.811, 0.729, -10.018], [-7.554, 2.904, -10.016], [-1.263, 0.726, -10.019], [-10.07, 2.906, -10.02], [-6.299, 0.728, -10.013], [-2.519, 2.904, -10.019], [-5.039, 2.909, -10.016], [-3.779, 0.728, -10.014], [-0.002, 2.909, -10.02], [-7.552, 2.908, -8.475], [-10.072, 2.907, -8.474], [-1.259, 0.73, -8.473], [-5.038, 2.908, -8.472], [-8.811, 0.723, -8.473], [-11.328, 0.732, -8.476], [-2.516, 2.908, -8.476], [-6.298, 0.729, -8.47], [0.004, 2.908, -8.477], [-3.779, 0.73, -8.469], [-10.068, 1.454, -7.962], [-11.329, 3.639, -7.963], [0.001, 1.455, -7.964], [-6.296, 3.635, -7.961], [-3.776, 3.634, -7.962], [-8.812, 3.63, -7.96], [-1.256, 3.635, -7.964], [-5.039, 1.456, -7.956], [-7.556, 1.457, -7.959], [-2.519, 1.456, -7.962], [-10.068, 1.452, -6.42], [-3.78, 3.635, -6.418], [-11.332, 3.635, -6.421], [-6.296, 3.632, -6.419], [-5.037, 1.451, -6.416], [-2.524, 1.453, -6.421], [-12.589, 1.455, -6.421], [-1.262, 3.634, -6.421], [-8.811, 3.635, -6.417], [-7.554, 1.452, -6.418], [-1.264, 2.179, -5.908], [-2.519, 4.36, -5.908], [-3.781, 2.183, -5.904], [-8.811, 2.18, -5.905], [-6.296, 2.178, -5.903], [-11.328, 2.182, -5.908], [-5.04, 4.358, -5.904], [-7.552, 4.362, -5.903], [-10.073, 4.359, -5.908], [-12.592, -0.0, -5.91], [-3.776, 2.181, -4.366], [-2.519, -0.0, -4.366], [-6.291, 2.183, -4.363], [-1.256, 2.181, -4.368], [-8.806, 2.181, -4.367], [-7.555, 4.36, -4.363], [-5.035, 0.003, -4.364], [-11.327, 2.182, -4.368], [-12.59, 0.002, -4.368], [-10.073, 0.002, -4.366], [-3.776, 0.73, -3.852], [-5.032, 2.909, -3.855], [-1.26, 0.728, -3.853], [-2.516, 2.905, -3.856], [-11.333, 0.73, -3.853], [0.002, 2.908, -3.855], [-8.814, 0.729, -3.852], [-10.065, 2.905, -3.856], [-6.295, 0.728, -3.853], [-7.551, 2.907, -3.854], [-3.777, 0.727, -2.313], [-5.036, 2.907, -2.313], [-1.259, 0.727, -2.313], [-2.518, 2.907, -2.313], [-11.33, 0.727, -2.313], [0.0, 2.907, -2.313], [-8.812, 0.727, -2.313], [-10.071, 2.907, -2.313], [-6.294, 0.727, -2.313], [-7.553, 2.907, -2.313], [-2.518, 1.454, -1.799], [-3.777, 3.634, -1.799], [0.0, 1.454, -1.799], [-1.259, 3.634, -1.799], [-10.071, 1.454, -1.799], [-11.33, 3.634, -1.799], [-7.553, 1.454, -1.799], [-8.812, 3.634, -1.799], [-5.036, 1.454, -1.799], [-6.294, 3.634, -1.799], [-2.518, 1.454, -0.257], [-3.777, 3.634, -0.257], [0.0, 1.454, -0.257], [-1.259, 3.634, -0.257], [-10.071, 1.454, -0.257], [-11.33, 3.634, -0.257], [-7.553, 1.454, -0.257], [-8.812, 3.634, -0.257], [-5.036, 1.454, -0.257], [-6.294, 3.634, -0.257], [-1.259, 2.18, 0.257], [-2.518, 4.361, 0.257], [-11.33, 2.18, 0.257], [0.0, 4.361, 0.257], [-8.812, 2.18, 0.257], [-10.071, 4.361, 0.257], [-6.294, 2.18, 0.257], [-7.553, 4.361, 0.257], [-3.777, 2.18, 0.257], [-5.036, 4.361, 0.257], [-1.259, 2.18, 1.799], [-2.518, 4.361, 1.799], [-11.33, 2.18, 1.799], [0.0, 4.361, 1.799], [-8.812, 2.18, 1.799], [-10.071, 4.361, 1.799], [-6.294, 2.18, 1.799], [-7.553, 4.361, 1.799], [-3.777, 2.18, 1.799], [-5.036, 4.361, 1.799], [0.0, 2.907, 2.313], [-1.259, 0.727, 2.313], [-10.071, 2.907, 2.313], [-11.33, 0.727, 2.313], [-7.553, 2.907, 2.313], [-8.812, 0.727, 2.313], [-5.036, 2.907, 2.313], [-6.294, 0.727, 2.313], [-2.518, 2.907, 2.313], [-3.777, 0.727, 2.313], [0.0, 2.908, 3.855], [-1.259, 0.726, 3.853], [-10.071, 2.908, 3.854], [-11.332, 0.729, 3.854], [-7.548, 2.91, 3.854], [-8.809, 0.727, 3.854], [-5.036, 2.909, 3.854], [-6.291, 0.732, 3.853], [-2.518, 2.902, 3.854], [-3.776, 0.726, 3.853], [-12.591, 1.454, 4.368], [-7.551, 1.456, 4.368], [-10.07, 1.452, 4.366], [-8.81, 3.633, 4.367], [-11.329, 3.636, 4.368], [-5.032, 1.456, 4.366], [-6.292, 3.64, 4.368], [-2.517, 1.449, 4.367], [-1.261, 3.633, 4.366], [-3.774, 3.634, 4.364], [-10.074, 1.454, 5.908], [-7.553, 1.457, 5.909], [-0.002, 1.453, 5.909], [-8.812, 3.635, 5.91], [-5.033, 1.454, 5.906], [-6.295, 3.634, 5.909], [-11.333, 3.636, 5.909], [-1.264, 3.632, 5.906], [-2.52, 1.456, 5.905], [-3.776, 3.637, 5.904], [-8.815, 2.18, 6.423], [-10.073, 0.0, 6.423], [-11.333, 2.182, 6.422], [-7.553, 4.364, 6.425], [-5.036, 0.0, 6.422], [-6.292, 2.18, 6.422], [-2.518, 4.364, 6.42], [-12.594, -0.001, 6.421], [-3.776, 2.184, 6.418], [-1.261, 2.178, 6.42], [-8.813, 2.181, 7.966], [-10.072, -0.0, 7.966], [-7.552, 0.0, 7.967], [-11.332, 2.18, 7.964], [-6.294, 2.181, 7.964], [-5.034, 4.361, 7.965], [-12.59, 0.002, 7.964], [-2.518, 0.001, 7.962], [-3.775, 2.183, 7.96], [-1.257, 2.182, 7.961], [-7.553, 2.906, 8.477], [-10.074, 2.906, 8.476], [-6.293, 0.728, 8.478], [-8.812, 0.727, 8.479], [-1.261, 0.729, 8.474], [-11.331, 0.727, 8.479], [-3.775, 0.73, 8.474], [-12.589, 2.909, 8.475], [-5.033, 2.907, 8.475], [-2.516, 2.908, 8.473], [-7.555, 2.907, 10.021], [-6.294, 0.729, 10.023], [-10.071, 2.907, 10.02], [-8.813, 0.727, 10.023], [-11.332, 0.726, 10.023], [-1.262, 0.731, 10.017], [-3.779, 0.731, 10.017], [-5.036, 2.907, 10.019], [-12.591, 2.905, 10.02], [-2.52, 2.91, 10.016], [-6.296, 3.635, 10.496], [-11.331, 3.632, 10.494], [-2.52, 1.457, 10.503], [-8.814, 3.634, 10.504], [-7.554, 1.454, 10.505], [-5.036, 1.455, 10.511], [-10.072, 1.453, 10.503], [-3.778, 3.638, 10.5], [-1.261, 3.637, 10.497], [-12.59, 1.452, 10.509], [-2.513, 1.456, 11.606], [-8.814, 3.633, 11.607], [-6.299, 3.641, 11.605], [-5.037, 1.457, 11.612], [-7.549, 1.456, 11.607], [-10.065, 1.45, 11.605], [-11.326, 3.634, 11.604], [-3.783, 3.64, 11.605], [-1.256, 3.635, 11.602], [-12.579, 1.452, 11.61], [-2.518, 3.4, 14.023], [-6.719, 3.405, 14.036], [-10.906, 3.405, 14.036], [-2.514, 1.22, 15.256], [-10.903, 1.223, 15.268], [-6.714, 1.223, 15.268], [-4.615, 3.402, 15.332], [-0.422, 3.402, 15.332], [-8.813, 3.402, 15.345], [-0.416, 1.221, 16.75], [-4.611, 1.221, 16.75], [-8.808, 1.221, 16.763], [-0.412, 3.402, 18.177], [-8.806, 3.402, 18.185], [-4.61, 3.402, 18.176], [-2.514, 1.225, 18.224], [-10.911, 1.224, 18.231], [-6.706, 1.224, 18.231], [-10.905, 3.404, 19.655], [-6.706, 3.404, 19.654], [-2.511, 3.405, 19.648], [-10.903, 1.225, 21.072], [-6.71, 1.225, 21.071], [-2.511, 1.226, 21.066], [-0.416, 3.41, 21.119], [-8.806, 3.409, 21.12], [-4.608, 3.41, 21.118]]}, "structure_relaxed_in_r2scan": {"lattice_angstrom": [[0.0, 4.361, 0.0], [-12.589, 0.0, 0.0], [2.599, -1.03, 38.903]], "species": ["Pt", "Pt", "Pt", "Al", "Al", "Al", "Al", "Al", "Al", "Pt", "Pt", "Pt", "H", "H", "H", "H", "H", "H", "H", "H", "H", "H", "C", "C", "C", "C", "C", "C", "C", "C", "C", "C", "C", "C", "C", "C", "C", "C", "C", "C", "C", "C", "C", "C", "C", "C", "C", "C", "C", "C", "C", "C", "C", "C", "C", "C", "C", "C", "C", "C", "C", "C", "C", "C", "C", "C", "C", "C", "C", "C", "C", "C", "C", "C", "C", "C", "C", "C", "C", "C", "C", "C", "C", "C", "C", "C", "C", "C", "C", "C", "C", "C", "C", "C", "C", "C", "C", "C", "C", "C", "C", "C", "C", "C", "C", "C", "C", "C", "C", "C", "C", "C", "C", "C", "C", "C", "C", "C", "C", "C", "C", "C", "C", "C", "C", "C", "C", "C", "C", "C", "C", "C", "C", "C", "C", "C", "C", "C", "C", "C", "C", "C", "C", "C", "C", "C", "C", "C", "C", "C", "C", "C", "C", "C", "C", "C", "C", "C", "C", "C", "C", "C", "C", "C", "C", "C", "C", "C", "C", "C", "C", "C", "C", "C", "C", "C", "C", "C", "C", "C", "C", "C", "C", "C", "C", "C", "C", "C", "C", "C", "C", "C", "C", "C", "C", "C", "C", "C", "C", "C", "C", "C", "C", "C", "C", "C", "C", "C", "C", "C", "C", "C", "C", "C", "C", "C", "C", "C", "C", "C", "C", "C", "C", "C", "C", "C", "C", "C", "C", "C", "C", "C", "C", "C", "C", "C", "C", "C", "C", "C", "C", "C", "H", "H", "H", "H", "H", "H", "H", "H", "H", "H", "Pt", "Pt", "Pt", "Al", "Al", "Al", "Al", "Al", "Al", "Pt", "Pt", "Pt", "Al", "Al", "Al", "Al", "Al", "Al", "Pt", "Pt", "Pt", "Al", "Al", "Al", "Al", "Al", "Al"], "cartesian_positions_angstrom": [[-7.212, 2.282, -16.535], [-3.015, 2.282, -16.533], [-11.408, 2.282, -16.524], [-7.21, 0.101, -15.167], [-3.016, 0.102, -15.165], [-11.407, 0.101, -15.154], [-5.114, 2.281, -15.076], [-9.306, 2.279, -15.073], [-0.92, 2.28, -15.072], [-5.114, 0.1, -13.871], [-9.305, 0.098, -13.866], [-0.921, 0.099, -13.864], [-2.51, 4.367, -11.622], [-1.26, 2.175, -11.615], [-5.037, -0.001, -11.627], [-8.81, 2.174, -11.621], [-7.558, 0.008, -11.63], [-0.002, 0.003, -11.629], [-10.064, 0.001, -11.629], [-11.33, 2.185, -11.627], [-6.296, 2.181, -11.621], [-3.775, 2.178, -11.622], [-2.516, 4.362, -10.512], [-1.261, 2.184, -10.509], [-8.809, 2.181, -10.516], [-11.329, 2.18, -10.523], [-6.295, 2.183, -10.517], [-7.553, 0.003, -10.522], [-5.037, -0.002, -10.504], [0.001, 0.0, -10.512], [-3.777, 2.178, -10.518], [-10.068, 4.36, -10.51], [-11.327, 0.727, -10.032], [-8.81, 0.728, -10.028], [-7.552, 2.912, -10.032], [-1.257, 0.729, -10.029], [-10.07, 2.905, -10.032], [-6.296, 0.729, -10.031], [-2.522, 2.909, -10.027], [-5.034, 2.906, -10.03], [-3.777, 0.726, -10.03], [0.002, 2.907, -10.029], [-7.554, 2.906, -8.48], [-10.068, 2.908, -8.48], [-1.258, 0.733, -8.478], [-5.036, 2.906, -8.478], [-8.811, 0.73, -8.477], [-11.327, 0.723, -8.478], [-2.516, 2.909, -8.476], [-6.291, 0.726, -8.479], [-0.003, 2.907, -8.477], [-3.776, 0.726, -8.477], [-10.071, 1.455, -7.969], [-11.33, 3.63, -7.971], [0.004, 1.452, -7.967], [-6.295, 3.633, -7.968], [-3.777, 3.633, -7.968], [-8.811, 3.638, -7.969], [-1.259, 3.641, -7.968], [-5.034, 1.452, -7.967], [-7.55, 1.454, -7.969], [-2.519, 1.455, -7.967], [-10.072, 1.451, -6.426], [-3.773, 3.637, -6.427], [-11.333, 3.63, -6.429], [-6.293, 3.633, -6.426], [-5.03, 1.452, -6.424], [-2.518, 1.458, -6.425], [-12.588, 1.456, -6.424], [-1.257, 3.637, -6.426], [-8.813, 3.633, -6.427], [-7.553, 1.455, -6.426], [-1.259, 2.183, -5.911], [-2.516, 4.365, -5.912], [-3.775, 2.185, -5.913], [-8.814, 2.18, -5.915], [-6.292, 2.179, -5.915], [-11.328, 2.179, -5.911], [-5.034, 4.359, -5.912], [-7.554, 4.36, -5.916], [-10.074, 4.357, -5.915], [-12.586, 0.002, -5.91], [-3.776, 2.182, -4.37], [-2.519, 0.002, -4.368], [-6.296, 2.177, -4.371], [-1.258, 2.182, -4.369], [-8.812, 2.182, -4.373], [-7.554, 4.359, -4.372], [-5.036, -0.002, -4.37], [-11.332, 2.179, -4.368], [-12.588, 0.003, -4.366], [-10.066, -0.002, -4.372], [-3.779, 0.728, -3.857], [-5.038, 2.904, -3.857], [-1.259, 0.728, -3.856], [-2.517, 2.909, -3.856], [-11.325, 0.724, -3.857], [0.0, 2.91, -3.855], [-8.811, 0.73, -3.856], [-10.072, 2.905, -3.856], [-6.295, 0.724, -3.856], [-7.553, 2.906, -3.856], [-3.777, 0.727, -2.313], [-5.036, 2.907, -2.313], [-1.259, 0.727, -2.313], [-2.518, 2.907, -2.313], [-11.33, 0.727, -2.313], [0.0, 2.907, -2.313], [-8.812, 0.727, -2.313], [-10.071, 2.907, -2.313], [-6.294, 0.727, -2.313], [-7.553, 2.907, -2.313], [-2.518, 1.454, -1.799], [-3.777, 3.634, -1.799], [0.0, 1.454, -1.799], [-1.259, 3.634, -1.799], [-10.071, 1.454, -1.799], [-11.33, 3.634, -1.799], [-7.553, 1.454, -1.799], [-8.812, 3.634, -1.799], [-5.036, 1.454, -1.799], [-6.294, 3.634, -1.799], [-2.518, 1.454, -0.257], [-3.777, 3.634, -0.257], [0.0, 1.454, -0.257], [-1.259, 3.634, -0.257], [-10.071, 1.454, -0.257], [-11.33, 3.634, -0.257], [-7.553, 1.454, -0.257], [-8.812, 3.634, -0.257], [-5.036, 1.454, -0.257], [-6.294, 3.634, -0.257], [-1.259, 2.18, 0.257], [-2.518, 4.361, 0.257], [-11.33, 2.18, 0.257], [0.0, 4.361, 0.257], [-8.812, 2.18, 0.257], [-10.071, 4.361, 0.257], [-6.294, 2.18, 0.257], [-7.553, 4.361, 0.257], [-3.777, 2.18, 0.257], [-5.036, 4.361, 0.257], [-1.259, 2.18, 1.799], [-2.518, 4.361, 1.799], [-11.33, 2.18, 1.799], [0.0, 4.361, 1.799], [-8.812, 2.18, 1.799], [-10.071, 4.361, 1.799], [-6.294, 2.18, 1.799], [-7.553, 4.361, 1.799], [-3.777, 2.18, 1.799], [-5.036, 4.361, 1.799], [0.0, 2.907, 2.313], [-1.259, 0.727, 2.313], [-10.071, 2.907, 2.313], [-11.33, 0.727, 2.313], [-7.553, 2.907, 2.313], [-8.812, 0.727, 2.313], [-5.036, 2.907, 2.313], [-6.294, 0.727, 2.313], [-2.518, 2.907, 2.313], [-3.777, 0.727, 2.313], [-0.001, 2.906, 3.857], [-1.261, 0.728, 3.856], [-10.074, 2.902, 3.857], [-11.329, 0.727, 3.856], [-7.551, 2.905, 3.857], [-8.811, 0.725, 3.856], [-5.032, 2.908, 3.857], [-6.297, 0.727, 3.856], [-2.519, 2.913, 3.857], [-3.774, 0.733, 3.856], [-12.589, 1.452, 4.37], [-7.555, 1.452, 4.375], [-10.069, 1.45, 4.375], [-8.814, 3.63, 4.367], [-11.331, 3.634, 4.37], [-5.037, 1.453, 4.369], [-6.292, 3.634, 4.37], [-2.516, 1.46, 4.372], [-1.258, 3.636, 4.373], [-3.777, 3.641, 4.374], [-10.073, 1.449, 5.918], [-7.554, 1.456, 5.917], [0.002, 1.451, 5.913], [-8.808, 3.632, 5.911], [-5.032, 1.452, 5.912], [-6.295, 3.633, 5.913], [-11.331, 3.634, 5.914], [-1.26, 3.63, 5.917], [-2.519, 1.458, 5.914], [-3.775, 3.641, 5.918], [-8.815, 2.179, 6.429], [-10.068, -0.006, 6.428], [-11.33, 2.181, 6.428], [-7.552, 4.363, 6.428], [-5.039, 0.0, 6.431], [-6.291, 2.179, 6.427], [-2.514, 4.366, 6.431], [-12.59, -0.002, 6.43], [-3.778, 2.185, 6.428], [-1.256, 2.176, 6.43], [-8.813, 2.182, 7.971], [-10.069, -0.003, 7.97], [-7.553, -0.002, 7.97], [-11.328, 2.175, 7.97], [-6.295, 2.183, 7.969], [-5.034, 4.365, 7.974], [-12.588, -0.003, 7.972], [-2.518, 0.001, 7.973], [-3.776, 2.184, 7.971], [-1.258, 2.179, 7.972], [-7.554, 2.906, 8.483], [-10.073, 2.905, 8.482], [-6.296, 0.73, 8.479], [-8.812, 0.728, 8.478], [-1.258, 0.725, 8.483], [-11.328, 0.722, 8.482], [-3.775, 0.731, 8.485], [-12.586, 2.904, 8.482], [-5.036, 2.91, 8.48], [-2.516, 2.907, 8.481], [-7.554, 2.907, 10.034], [-6.293, 0.73, 10.031], [-10.068, 2.905, 10.032], [-8.812, 0.726, 10.03], [-11.328, 0.726, 10.034], [-1.26, 0.728, 10.035], [-3.779, 0.727, 10.037], [-5.035, 2.91, 10.033], [-12.59, 2.905, 10.035], [-2.518, 2.902, 10.031], [-6.296, 3.636, 10.508], [-11.329, 3.632, 10.506], [-2.52, 1.451, 10.523], [-8.812, 3.635, 10.52], [-7.554, 1.453, 10.518], [-5.036, 1.458, 10.524], [-10.07, 1.453, 10.521], [-3.773, 3.633, 10.516], [-1.261, 3.634, 10.512], [-12.587, 1.452, 10.522], [-2.519, 1.455, 11.629], [-8.812, 3.631, 11.627], [-6.297, 3.636, 11.627], [-5.034, 1.458, 11.627], [-7.552, 1.457, 11.622], [-10.071, 1.455, 11.626], [-11.328, 3.632, 11.626], [-3.767, 3.633, 11.627], [-1.268, 3.633, 11.624], [-12.588, 1.452, 11.625], [-2.514, 3.442, 13.902], [-6.711, 3.437, 13.905], [-10.904, 3.437, 13.905], [-2.514, 1.26, 15.111], [-10.904, 1.257, 15.112], [-6.713, 1.257, 15.112], [-4.612, 3.436, 15.198], [-0.415, 3.436, 15.198], [-8.808, 3.434, 15.204], [-0.415, 1.255, 16.565], [-4.613, 1.255, 16.566], [-8.809, 1.254, 16.57], [-0.415, 3.435, 17.993], [-8.809, 3.434, 17.997], [-4.614, 3.435, 17.994], [-2.514, 1.254, 18.061], [-10.907, 1.253, 18.066], [-6.71, 1.253, 18.066], [-10.906, 3.434, 19.472], [-6.712, 3.434, 19.472], [-2.514, 3.434, 19.468], [-10.905, 1.253, 20.881], [-6.713, 1.253, 20.88], [-2.514, 1.253, 20.876], [-0.417, 3.433, 20.946], [-8.809, 3.433, 20.952], [-4.612, 3.433, 20.945]]}}], "notes_on_the_results": {"notes": ["the search could add or remove atoms at the chemical potentials given, as if from a reservoir, and the interface energy includes what that gained; had the two crystals been their only source, with pure elements left over, the same cells would give 0.59 J/m², or less if those elements reacted in turn"]}, "run_times": ["structure search with the learned potential PET-MAD, 2 runs (156 to 279 atoms): 909 to 2,087 s each on 16 vCPUs (AMD EPYC, Intel Xeon).", "r²SCAN relaxation in our DFT code, 2 runs (156 to 279 atoms): 215 to 822 s each on 16 vCPUs (Intel Xeon).", "r²SCAN single point in our DFT code, 2 runs (156 to 279 atoms): 294 to 641 s each on 16 vCPUs (Intel Xeon)."]}